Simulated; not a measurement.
{"formula": "Ca2Au5Zn5", "space_group": "Pmmm", "property": "orbital make-up of the electronic states", "method": {"name": "r²SCAN, with Löwdin's projections of the states", "program": "our DFT code", "known_error": "In our tests on 61 crystals, our DFT code and VASP agreed within 0.05 eV on a centre and 1 point on a share nine times in ten, but another choice of orbitals often changes a share by 10 to 60% of itself, and typically moves a centre by 0.1 eV, or by 0.3 for an early metal's d and 0.7 for a metal's p."}, "notes": ["Our DFT code projects the states on free atoms' orbitals, made orthogonal by Löwdin's method, and our own script averages over energy, so counts and shares are approximate.", "A shell's centre is the mean energy of the middle 80% of its filled states, over all its element's atoms, and its marks are the means around their 10% and 90% points. Its count includes its share of the bonds, so a formally empty shell has one too.", "In our tests against measurement (in arXiv:1505.05245 and arXiv:2007.11150), r²SCAN put the d states of Zn and Cd 1.6 to 3.2 eV too high.", "Energies are from the Fermi level, and states are counted down to −12 eV, or −17 for Zn 3d. A shell may have gaps between its marks, so its centre is a mean and needn't be a level. Weight in a distant band can pull a mark far out, and the centre too.", "Densities of states are of both spins, and are converged to about 5%, except beside narrow peaks and in dips. Those at the Fermi level are averaged over about 0.1 eV, so beside a steep edge they take in its tail.", "The empty d shell of Ca is projected on for the shares, and not for the counts.", "The d shell of Ca is wide enough to take in part of the neighbours' states, so its weight at the Fermi level can be too high.", "These states are calculated without spin–orbit coupling, which would split Au 5d."], "caution": "Some of these results are doubtful; see the notes after them.", "structure": {"cell": {"a": 4.4, "b": 5.325, "c": 9.563}, "sites": [["Ca", "1a", 0, 0, 0], ["Ca", "1g", 0, 0.5, 0.5], ["Au", "1d", 0.5, 0, 0.5], ["Au", "2q", 0, 0, 0.3158], ["Au", "2r", 0, 0.5, 0.1654], ["Zn", "1f", 0.5, 0.5, 0], ["Zn", "4v", 0.5, 0.2516, 0.2492]], "relaxed_in": "r²SCAN", "starting_structure": "a calculated one from the Alexandria database"}, "values": {"filled_shells": {"Au 5d": {"electrons_per_atom": 9.8, "centre_eV": -4.96, "lower_mark_eV": -6.6, "upper_mark_eV": -3.5}, "Zn 3d": {"electrons_per_atom": 10.0, "centre_eV": -7.68, "lower_mark_eV": -8.2, "upper_mark_eV": -6.9}}, "states_at_the_fermi_level_per_eV_per_atom": 0.37, "mean_states_per_eV_per_atom_in_ranges_from_the_fermi_level": {"−1.5 to 0 eV": 0.31, "−0.3 to 0 eV": 0.4, "0 to 0.3 eV": 0.38, "0 to 1.5 eV": 0.33}, "shares_at_the_fermi_level_percent": {"Ca 3d": 20, "Au 5d": 7, "Zn 3d": 1, "the rest": 72}, "states_at_the_fermi_level_per_eV_per_atom_of_its_element": {"Ca 3d": 0.45, "Au 5d": 0.065, "Zn 3d": 0.007}}, "ground_state": {"method": "r²SCAN", "program": "our DFT code", "energy_above_hull_meV_per_atom": 17, "magnetic_order": "none"}, "notes_on_the_results": {"notes": ["Within 1.5 eV of the Fermi level the density of states, per eV and atom and averaged over about 0.1 eV, is highest (0.41) at −0.10 eV. Within 1.5 eV of the Fermi level it is lowest (0.22) at the lower end of that range.", "The rest of the states lies in shells that aren't named, such as most elements' outer s, or in no orbital, as between the atoms. At the Fermi level it is so large that the named shells are a poor description. Most metals' empty p shells aren't projected on, so their neighbours' counts and shares take in part of that weight."]}, "run_times": {"this_property": ["Our DFT code, r²SCAN single point with density of states, 2 runs (12 atoms, 224 k-points, 1,365-point k-mesh for the density of states): 32 to 38 s each on 16 vCPUs (AMD EPYC).", "Of these, the runs added for the analysis of the shells (methods run: r²SCAN) used 10 vCPU-minutes.", "Of these, the runs added for the analysis of the Fermi level (methods run: r²SCAN) used 8.5 vCPU-minutes.", "A calculation may also rest on runs that weren't added for it."]}}